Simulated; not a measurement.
{"formula": "MnPd5Al2", "space_group": "I4/mmm", "property": "relaxed structure and formation energy", "method": {"name": "r²SCAN", "program": "dft", "known_error": "On magnetic metals in our tests, it missed measured formation enthalpies by 0.08 eV per atom and volumes by 2% on average. Its competing phases and elements may have used any of our builds. Put on one zero, their energies agreed within 0.13 meV per atom in nine of ten, but about one magnetic run in fifty ended in another state."}, "notes": ["A learned potential took the relaxation's first steps, and DFT finished it. No distortion of lower symmetry was looked for, except any that an order of spins or orbitals brings, so the crystal may be unstable against one.", "The hull is built from a list of measured and predicted phases of these elements, in the same method. Most of those were relaxed by a learned potential and then loosely by DFT, which in a few left the potential's cell as it was.", "In our tests the cohesive energies of 22 transition metals missed by 0.4 eV per atom on average, and a compound carries its elements' errors in proportion.", "The states at the Fermi level are averaged over about 0.1 eV.", "A label such as Pd1 counts that element's sites, in the structure's order.", "The formation energy is relative to antiferromagnetic δ-Mn (lower in r²SCAN than its usual form), fcc Pd (ferromagnetic in r²SCAN, unlike the real metal; the moments lower that metal by about 10 meV per Pd atom) and fcc Al.", "Our list of phases has no other structure of this formula, so none was compared.", "r²SCAN can give a metal moments that are too large, or that the real one lacks, and can choose the wrong order."], "values": {"formation_energy_eV_per_atom": -0.72, "energy_above_hull_meV_per_atom": 37, "cohesive_energy_eV_per_atom": 4.58, "band_gap_eV": 0.0, "states_at_fermi_level_per_eV_per_atom": 0.33, "unenhanced_sommerfeld_coefficient_mJ_per_K2_per_mol_of_atoms": 0.77, "density_g_per_cm3": 9.16, "volume_Å3_per_atom": 14.53, "magnetic_order": "antiferromagnetic", "kind_of_order_is_decided_in_this_method": true, "net_moment_μB_per_formula_unit": 0.0, "dimensions_of_bonding": 3, "is_polar": false, "nearest_neighbours_Å": {"Pd–Al": 2.56, "Mn–Pd": 2.81, "Pd–Pd": 2.81}, "neighbours": {"Mn": "12 Pd (8 at 2.81 and 4 at 2.88 Å) [cuboctahedron]", "Pd1": "8 Pd at 2.81 Å and 4 Mn at 2.88 Å [cuboctahedron]", "Pd2": "4 Al (2 at 2.56 and 2 at 2.59 Å), 2 Mn at 2.81 Å and 6 Pd (2 at 2.81 and 4 at 2.88 Å)", "Al": "8 Pd (4 at 2.56 and 4 at 2.59 Å) and 4 Al at 2.88 Å [distorted cuboctahedron]"}, "shortest_distances_of_other_pairs_Å": {"Mn–Al": 3.52}, "lowest_mixture_of_other_formulas": [{"formula": "Pd2Al", "space_group": "Pnma", "share_of_atoms": 0.75, "formation_energy_eV_per_atom": -0.828, "structure_is_from": "the Materials Project"}, {"formula": "MnPd", "space_group": "P4/mmm", "share_of_atoms": 0.25, "formation_energy_eV_per_atom": -0.544, "structure_is_from": "the Materials Project"}], "energy_above_that_mixture_meV_per_atom": 37}, "structure": {"cell": {"a": 4.076, "c": 13.996}, "sites": [["Mn", "2a", 0, 0, 0], ["Pd", "2b", 0, 0, 0.5], ["Pd", "8g", 0, 0.5, 0.138], ["Al", "4e", 0, 0, 0.2517]], "relaxed_in": "r²SCAN", "before_relaxation": {"source": "a calculated one from the Open Quantum Materials Database", "space_group": "I4/mmm", "cell": {"a": 4.072, "c": 14.324}, "sites": [["Mn", "2a", 0, 0, 0], ["Pd", "2b", 0, 0, 0.5], ["Pd", "8g", 0, 0.5, 0.1378], ["Al", "4e", 0, 0, 0.2516]]}}, "run_times": {"relaxation_and_ground_state": ["The learned potential PET-OMat, first guess at the structure, which DFT may not use (8 atoms): 10 s on 4 vCPUs (AMD EPYC).", "r²SCAN single point, 7 runs (spin-polarised): from 7 s (8 atoms, 72 k-points) to 25 s (16 atoms, 196 k-points, light settings) on 4 vCPUs (AMD EPYC), summing to 2.0 min.", "r²SCAN single point, 3 runs (16 atoms, spin-polarised): from 11 s (200 k-points, light settings) to 20 s (288 k-points, light settings) on 16 vCPUs (AMD EPYC), summing to 45 s.", "r²SCAN relaxation, 2 runs (spin-polarised): 12 s (8 atoms, 400 k-points, 4 steps) and 14 s (16 atoms, 243 k-points, 5 steps) on 16 vCPUs (AMD EPYC).", "r²SCAN single point with band energies (16 atoms, 392 k-points, bands at 111 k-points, spin-polarised): 26 s on 16 vCPUs (AMD EPYC).", "Together these used 34 vCPU-minutes."]}}